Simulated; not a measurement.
{"formula": "CaSnB", "space_group": "P-6m2", "property": "Mössbauer parameters", "of": {"nucleus": "119Sn"}, "method": {"name": "r²SCAN", "program": "dft", "known_error": "In our tests its isomer shifts missed 27 measured ones by 0.12 mm/s on average, and its splittings were typically a quarter off, and too large for tin(II)."}, "notes": ["The parameters are for atoms at rest. Velocities are for the γ ray of 23.87 keV. The splitting has the sign of eQVzz, for the excited level's tabulated quadrupole moment Q of −132 mb (Stone, IAEA, INDC(NDS)-0833, 2021).", "The isomer shift is against CaSnO₃ or SnO₂, from the density at the nucleus by a straight line that is fitted to the measured shifts of 27 sites. How well it ranks similar crystals hasn't been tested.", "Spin–orbit coupling is left out, which can move the gradients at and beside Sn. In our tests it moved some heavy elements' by next to nothing, and Bi's in Bi₂Se₃ by over half."], "values": {"sites": {"Sn": {"isomer_shift_mm_per_s": 1.47, "quadrupole_splitting_mm_per_s": 0.1, "Vzz_1e21_V_per_m2": -1.22, "asymmetry": 0, "Vzz_axis": "along c"}}}, "structure": {"cell": {"a": 3.933, "c": 4.505}, "sites": [["Ca", "1a", 0, 0, 0], ["B", "1d", "1/3", "2/3", 0.5], ["Sn", "1f", "2/3", "1/3", 0.5]], "relaxed_in": "r²SCAN", "starting_structure": "a guess, made by putting other elements into a known structure and scaling its cell"}, "ground_state": {"method": "r²SCAN", "program": "dft", "energy_above_hull_meV_per_atom": 533, "magnetic_order": "none"}, "notes_on_the_results": {"notes": ["By Löwdin's projections, Sn's valence shell holds 1.08 s and 2.77 p electrons, of which the p orbital along the axis of Vzz holds 1.11 electrons, and the two across it 0.83 each on average. These counts move charge from anions to cations, so they compare only between sites with like neighbours, and to about 0.03 electron. In our tests such counts followed large changes of a gradient, but not always those of about 10%. In a few test crystals an s electron was worth about +3.6 mm/s of shift, and a p electron −0.4."]}, "run_times": {"this_property": ["r²SCAN single point with electric field gradients (3 atoms, 19,600 k-points): 12 s on 16 vCPUs (AMD EPYC).", "r²SCAN single point with electric field gradients (3 atoms, 7,938 k-points): 24 s on 4 vCPUs (AMD EPYC).", "r²SCAN single point (3 atoms, 4,335 k-points): 16 s on 4 vCPUs (AMD EPYC).", "Together these used 5.9 vCPU-minutes."]}}